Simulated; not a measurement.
{"conductor": "RuAl (CsCl type)", "space_group": "Pm-3m (221)", "shape": "a free-standing (110) film", "atoms_in_the_bare_cut's_repeat": "AlRu", "nominal_thickness_nm_at_r²SCAN's_lattice": 0.21, "series": ["The (110) films of RuAl (CsCl type)"], "about": "The ballistic conductance counts the channels that are open along the current, with the atoms at rest. It's the most that this perfect periodic structure could pass, with ideal contacts, and isn't a resistivity: a real line conducts far less once it's longer than a mean free path, and roughness can scatter its surface's states most.", "method": "Plane-wave PAW DFT in VASP, in r²SCAN, PBEsol and RPBE, at 450 eV, with the datasets Al and Ru_pv, about 15 Å of vacuum and no dipole correction. The structure is r²SCAN's, and in PBEsol and RPBE it's scaled evenly to that method's own bulk volume, without being relaxed again. The self-consistent run, which gives the work function, has a Gaussian smearing of 0.06 eV, and k-points that span 60 Å or more. In its fixed potential we took the bands and their slopes at 479 k-points in r²SCAN, on a mesh that is 2 times as fine near the Fermi level. Our own script then continued each level linearly across its cell of that mesh, found the chemical potential at 300 K, and averaged the number of open channels over the electrons' energies. The bulk's values are calculated likewise, along the same direction. The nominal thickness is that of a layer that holds the conductor's atoms at the bulk's mean volume for an atom. The excess energy is at 0 K, over as much of the bulk crystal as its atoms make. 1 fΩ m² is 10⁻¹⁵ Ω m², and one quantum is 77.5 µS.", "structure_found_by": "It's a flat cut through the crystal. It keeps r²SCAN's bulk lattice along its plane, in the shortest repeat. PBEsol relaxed all its atoms, both as cut and from a shaken start with no symmetry. The shaken one ended no lower, to within 3 meV, so r²SCAN then relaxed the other. Longer repeats and other packings weren't searched, so it needn't be the lowest form, and a real film might reconstruct or break up. r²SCAN's relaxation has 0.1 eV of smearing, and k-points that span 40 Å or more. With those it also tried a start with parallel moments. The cell is 0.486 eV lower with moments, so it was relaxed again with them, and the other methods start from those. Each method's final run also started from larger moments, whose state is taken, with no further relaxation, if it's over 3 meV lower. Another magnetic order may be lower still.", "tests": "Our sums gave free electrons' exact conductance within 1% in one, two and three dimensions, but they can miscount at a node or a small gap, usually upwards, unless the mesh there is very fine. Several metals' bulk conductances are within about 1% of those that a second code, our DFT code, gave by another method, and CoSi's and CuAl2's within 3%. A finer mesh moved most tested bulks' by at most about 1%. In seven films, of Cu, Ru, Mo, NiAl, MoP, CoSi and NbAs, a cutoff of 600 eV, 5 Å more vacuum, denser k-points or a finer mesh for the bands moved r²SCAN's conductance by at most 1.1%, its excess energy by 0.4% and its work function by 0.03 eV (0.7%). ", "lab_check": "The conductance hasn't been checked against measurements. The work functions missed our check, on 24 clean faces of ten elements, in films of 1.5 nm or more, against Derry, Kern and Worth's recommended values (as arXiv:1902.07811 quotes them). On average r²SCAN's were 0.28 eV (5.9%) off, PBEsol's 0.20 eV (4.2%) and RPBE's 0.41 eV (8.7%), mostly too low, where our mark was 5%. Their changes between faces were 38 to 43% off, against a mark of 35%, though about 89% had the right sign.", "doubts": ["Some of these results are doubtful; see the notes after them."], "results": {"r²SCAN": {"ballistic_conductance_along": {"[001]": {"in_quanta_of_2e2_over_h_per_nm_of_width": 3.35, "per_area_of_the_cross_section_per_fOhm_m2": 1.23, "the_bulk's_per_fOhm_m2": 1.27, "over_the_bulk's": 0.971, "quanta_with_the_chemical_potential_shifted_by_eV": {"-0.2": 3.45, "-0.1": 3.39, "+0.1": 3.3, "+0.2": 3.18}, "percent_in_the_up_spin": 34, "conductivity_over_the_bulk's_if_all_states_had_one_lifetime": 0.838}, "[1-10]": {"in_quanta_of_2e2_over_h_per_nm_of_width": 4.41, "per_area_of_the_cross_section_per_fOhm_m2": 1.62, "the_bulk's_per_fOhm_m2": 1.36, "over_the_bulk's": 1.19, "quanta_with_the_chemical_potential_shifted_by_eV": {"-0.2": 4.4, "-0.1": 4.4, "+0.1": 4.44, "+0.2": 4.43}, "percent_in_the_up_spin": 44, "conductivity_over_the_bulk's_if_all_states_had_one_lifetime": 1.77}}, "density_of_states_at_the_chemical_potential_per_eV_and_atom_of_the_conductor": 0.616, "the_bulk's_density_of_states": 0.773, "work_function_eV": 4.72, "excess_energy_eV_per_atom": 1.817, "excess_energy_per_nominal_surface_J_m2": 2.31, "moments_in_the_atoms'_spheres_muB": {"least": -0.05, "most": 1.55, "sum": 1.5}}, "PBEsol": {"lengths_scaled_by": 0.9978, "ballistic_conductance_along": {"[001]": {"in_quanta_of_2e2_over_h_per_nm_of_width": 3.63, "per_area_of_the_cross_section_per_fOhm_m2": 1.34, "the_bulk's_per_fOhm_m2": 1.28, "over_the_bulk's": 1.04, "quanta_with_the_chemical_potential_shifted_by_eV": {"-0.2": 5.03, "-0.1": 4.29, "+0.1": 3.73, "+0.2": 3.57}, "percent_in_the_up_spin": 32, "conductivity_over_the_bulk's_if_all_states_had_one_lifetime": 0.779}, "[1-10]": {"in_quanta_of_2e2_over_h_per_nm_of_width": 4.84, "per_area_of_the_cross_section_per_fOhm_m2": 1.78, "the_bulk's_per_fOhm_m2": 1.37, "over_the_bulk's": 1.3, "quanta_with_the_chemical_potential_shifted_by_eV": {"-0.2": 5.34, "-0.1": 5.16, "+0.1": 4.7, "+0.2": 4.39}, "percent_in_the_up_spin": 41, "conductivity_over_the_bulk's_if_all_states_had_one_lifetime": 1.75}}, "density_of_states_at_the_chemical_potential_per_eV_and_atom_of_the_conductor": 0.991, "the_bulk's_density_of_states": 0.794, "work_function_eV": 4.83, "excess_energy_eV_per_atom": 2.008, "excess_energy_per_nominal_surface_J_m2": 2.57, "moments_in_the_atoms'_spheres_muB": {"least": -0.03, "most": 1.28, "sum": 1.25}}, "RPBE": {"lengths_scaled_by": 1.0125, "ballistic_conductance_along": {"[001]": {"in_quanta_of_2e2_over_h_per_nm_of_width": 3.43, "per_area_of_the_cross_section_per_fOhm_m2": 1.24, "the_bulk's_per_fOhm_m2": 1.24, "over_the_bulk's": 1.0, "quanta_with_the_chemical_potential_shifted_by_eV": {"-0.2": 4.09, "-0.1": 3.68, "+0.1": 3.43, "+0.2": 3.24}, "percent_in_the_up_spin": 32, "conductivity_over_the_bulk's_if_all_states_had_one_lifetime": 0.801}, "[1-10]": {"in_quanta_of_2e2_over_h_per_nm_of_width": 4.69, "per_area_of_the_cross_section_per_fOhm_m2": 1.7, "the_bulk's_per_fOhm_m2": 1.33, "over_the_bulk's": 1.28, "quanta_with_the_chemical_potential_shifted_by_eV": {"-0.2": 5.0, "-0.1": 4.86, "+0.1": 4.54, "+0.2": 4.37}, "percent_in_the_up_spin": 41, "conductivity_over_the_bulk's_if_all_states_had_one_lifetime": 1.81}}, "density_of_states_at_the_chemical_potential_per_eV_and_atom_of_the_conductor": 0.89, "the_bulk's_density_of_states": 0.855, "work_function_eV": 4.57, "excess_energy_eV_per_atom": 1.636, "excess_energy_per_nominal_surface_J_m2": 2.03, "moments_in_the_atoms'_spheres_muB": {"least": -0.03, "most": 1.36, "sum": 1.33}}, "PBEsol+SOC": {"no_result": "It's magnetic in PBEsol, and we added spin–orbit coupling only where there are no moments."}}, "agreement_on_the_conductance_per_area": {"[001]": {"range_across_methods_as_percent_of_their_mean": 8, "it_is": "within 3% of the bulk's in at least one method"}, "[1-10]": {"range_across_methods_as_percent_of_their_mean": 9, "it_is": "above the bulk's in every method"}}, "inside_the_film": {"about": "In r²SCAN. The shares of the conductance along [001] weigh each state by its projections on the atoms' spheres, which favour d orbitals.", "layers": 1, "percent_of_the_conductance_by_layer_from_the_top": [["AlRu", 100.0]]}, "structure_in_r²SCAN": {"repeat_A": [[2.983, 0.0, 0.0], [0.0, 4.2186, 0.0]], "currents'_directions": {"[001]": [1.0, 0.0, 0.0], "[1-10]": [0.0, 1.0, 0.0]}, "atoms_A": [["Al", 1.492, 2.109, 7.5], ["Ru", 0.0, 0.0, 7.5]], "their_moments_muB": [-0.05, 1.56]}, "notes_on_the_results": {"doubts": ["It has moments in r²SCAN, unlike the bulk in these runs. r²SCAN tends to overestimate a metal's moments, so they may be too large or spurious."]}, "run_times": ["r²SCAN relaxation of a bulk crystal, in VASP (2 atoms): 20 s on 16 vCPUs (AMD EPYC).", "r²SCAN bands of a bulk crystal, in VASP (2 atoms): 431 s on 16 vCPUs (Intel Xeon).", "PBEsol relaxation of a bulk crystal, in VASP, 2 runs (2 atoms): 6 to 12 s each on 16 vCPUs (AMD EPYC, Intel Xeon).", "PBEsol bands of a bulk crystal, in VASP (2 atoms): 132 s on 16 vCPUs (Intel Xeon).", "RPBE relaxation of a bulk crystal, in VASP, 2 runs (2 atoms): 7 to 16 s each on 16 vCPUs (AMD EPYC).", "RPBE bands of a bulk crystal, in VASP (2 atoms): 176 s on 16 vCPUs (Intel Xeon).", "PBEsol bands with spin–orbit coupling of a bulk crystal, in VASP (2 atoms): 924 s on 16 vCPUs (AMD EPYC).", "PBEsol relaxation of a film, in VASP, 2 runs (2 atoms): 15 to 61 s each on 16 vCPUs (Intel Xeon).", "r²SCAN relaxation of a film, in VASP, 2 runs (2 atoms): 42 to 142 s each on 16 vCPUs (AMD EPYC).", "r²SCAN single point of a film, in VASP, 2 runs (2 atoms): 89 to 244 s each on 16 vCPUs (AMD EPYC, Intel Xeon).", "r²SCAN bands of a film, in VASP (2 atoms): 635 s on 16 vCPUs (Intel Xeon).", "r²SCAN single point of a bulk crystal, in VASP (2 atoms): 220 s on 16 vCPUs (AMD EPYC).", "PBEsol bands of a film, in VASP (2 atoms): 355 s on 16 vCPUs (Intel Xeon).", "PBEsol single point of a film, in VASP (2 atoms): 74 s on 16 vCPUs (AMD EPYC).", "PBEsol single point of a bulk crystal, in VASP (2 atoms): 42 s on 16 vCPUs (AMD EPYC).", "RPBE bands of a film, in VASP (2 atoms): 319 s on 16 vCPUs (AMD EPYC).", "RPBE single point of a film, in VASP (2 atoms): 96 s on 16 vCPUs (Intel Xeon).", "RPBE single point of a bulk crystal, in VASP (2 atoms): 80 s on 16 vCPUs (AMD EPYC)."]}